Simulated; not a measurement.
{"formula": "Y2Pd2In3", "space_group": "C2/m", "property": "electric field gradients and quadrupole couplings", "method": {"name": "r²SCAN", "program": "our DFT code", "known_error": "In our tests on 74 crystals, 83 quadrupole couplings of various elements lay typically 10% from the measured ones, and within 25% four times in five, though small ones can be far off."}, "notes": ["The gradients are for atoms at rest. Vzz is the tensor's principal value of largest size. A coupling is the size of eQVzz/h, for the isotope's tabulated quadrupole moment Q (Stone, IAEA, INDC(NDS)-0833, 2021). A site's number counts its element's sites in the structure's order.", "Spin–orbit coupling is left out, which can move the gradients at and beside In. In our tests it moved some heavy elements' by next to nothing, and Bi's in Bi₂Se₃ by over half.", "The gradient at Pd is what is left of large parts that cancel. In our repeats of gradients over 0.3 × 10²¹ V/m² that passed our other checks, our DFT code's and VASP's sizes differed by over a quarter at 3 of 36 sites of Pd and 12 of 55 of Pt."], "caution": "Some of these results are doubtful; see the notes after them.", "structure": {"cell": {"a": 10.291, "b": 4.442, "c": 7.362, "beta": 112.85}, "sites": [["Y", "4i", 0.3529, 0, 0.2083], ["Pd", "4i", 0.3565, 0, 0.7914], ["In", "2a", 0, 0, 0], ["In", "4i", 0.1251, 0, 0.4454]], "relaxed_in": "r²SCAN", "starting_structure": "a calculated one from the Alexandria database"}, "values": {"sites": {"Y": {"Vzz_1e21_V_per_m2": 3.2, "asymmetry": 0.84}, "Pd": {"Vzz_1e21_V_per_m2": -4.13, "asymmetry": 0.95, "isotope": "105Pd", "quadrupole_coupling_size_MHz": 65.9, "highest_NQR_line_MHz": 17.6}, "In1": {"Vzz_1e21_V_per_m2": 9.86, "asymmetry": 0.48, "Vzz_axis": "towards a neighbouring In", "isotope": "115In", "quadrupole_coupling_size_MHz": 184, "highest_NQR_line_MHz": 30.1}, "In2": {"Vzz_1e21_V_per_m2": 6.47, "asymmetry": 0.44, "Vzz_axis": "along a", "isotope": "115In", "quadrupole_coupling_size_MHz": 121, "highest_NQR_line_MHz": 19.8}}}, "ground_state": {"method": "r²SCAN", "program": "our DFT code", "energy_above_hull_meV_per_atom": 69, "magnetic_order": "none"}, "notes_on_the_results": {"notes": ["By Löwdin's projections, In1's p orbital along the axis of Vzz holds 0.71 electrons, and the two across it 0.92 each on average; In2's p orbital along the axis of Vzz holds 0.70 electrons, and the two across it 0.80 each on average. These counts move charge from anions to cations, so they compare only between sites with like neighbours, and to about 0.03 electron. In our tests such counts followed large changes of a gradient, but not always those of about 10%.", "At Y and Pd, a coarser mesh of k-points may change the gradient by up to a quarter, or by 0.04 × 10²¹ V/m² where it is small.", "Where the asymmetry is near 1, Vzz's sign and axis say little."]}, "run_times": {"this_property": ["Our DFT code, r²SCAN single point with electric field gradients, 2 runs (7 atoms): 14 s (1,323 k-points) and 22 s (2,673 k-points) on 16 vCPUs (AMD EPYC).", "Our DFT code, r²SCAN single point (7 atoms, 576 k-points): 9 s on 16 vCPUs (AMD EPYC).", "Together these used 12 vCPU-minutes."]}}